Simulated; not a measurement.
{"formula": "FeIn2S4", "space_group": "I-42m", "property": "electric field gradients and quadrupole couplings", "method": {"name": "r²SCAN+rVV10", "program": "dft", "known_error": "In our tests on 74 crystals, none a known magnet or with a U, 83 quadrupole couplings lay typically 10% from the measured ones, but small ones can be far off, and in four salts with nearly degenerate d orbitals Fe's Mössbauer splittings were mostly 1.6 to 3 times too large."}, "notes": ["The gradients are for atoms at rest. Vzz is the tensor's principal value of largest size. A coupling is the size of eQVzz/h, for the isotope's tabulated quadrupole moment Q (Stone, IAEA, INDC(NDS)-0833, 2021).", "Spin–orbit coupling is left out, which can move the gradients at and beside In. In our tests it moved some heavy elements' by next to nothing, and Bi's in Bi₂Se₃ by over half.", "The gradients are those of the magnetic state, whose order, uneven filling of the orbitals or slight distortion can give a site a gradient or an asymmetry that the structure's symmetry forbids. Where it makes a site's atoms differ, the largest is given. An NQR line leaves out the hyperfine field of that order, which would split it.", "The remaining notes are on the crystal's structure and ground state.", "Without a U, the gap in r²SCAN+rVV10 of a compound with moments on an open d shell can be several times too narrow.", "r²SCAN+rVV10 can choose the wrong magnetic order, or give one to a crystal that really has none."], "caution": "The crystal's structure or ground state is in some doubt; see the notes after the results.", "structure": {"cell": {"a": 5.554, "c": 10.929}, "sites": [["Fe", "2a", 0, 0, 0], ["In", "4d", 0, 0.5, 0.25], ["S", "8i", 0.2505, 0.2505, 0.112]], "relaxed_in": "r²SCAN+rVV10", "starting_structure": "a calculated one from the Alexandria database"}, "values": {"sites": {"Fe": {"Vzz_1e21_V_per_m2": 15.9, "asymmetry": 0.0}, "In": {"Vzz_1e21_V_per_m2": -0.55, "asymmetry": 0.05, "Vzz_axis": "along c", "isotope": "115In", "quadrupole_coupling_size_MHz": 10.3, "highest_NQR_line_MHz": 1.71}, "S": {"Vzz_1e21_V_per_m2": -8.58, "asymmetry": 0.54, "isotope": "33S", "quadrupole_coupling_size_MHz": 14.4, "highest_NQR_line_MHz": 7.55}}}, "ground_state": {"method": "r²SCAN+rVV10", "program": "dft", "energy_above_hull_meV_per_atom": 36, "magnetic_order": "antiferromagnetic"}, "notes_on_the_results": {"notes": ["Among the atoms of In, Vzz lies along 2 different directions.", "By Löwdin's projections, In's p orbital along the axis of Vzz holds 0.52 electrons, and the two across it 0.51 each on average. These counts move charge from anions to cations, so they compare only between sites with like neighbours, and to about 0.03 electron. In our tests an imbalance of under 0.2 electron followed the gradient poorly.", "The remaining notes are on the crystal's structure and ground state.", "Another structure of this formula, one from the Materials Project in space group Fd-3m, lies 28 meV per atom below the crystal."]}, "run_times": {"this_property": ["r²SCAN+rVV10 single point with electric field gradients (14 atoms, 128 k-points, spin-polarised): 35 s on 16 vCPUs (AMD EPYC).", "r²SCAN+rVV10 single point (14 atoms, 128 k-points, spin-polarised): 46 s on 16 vCPUs (AMD EPYC).", "Together these used 22 vCPU-minutes."]}}